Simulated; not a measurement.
{"formula": "Rb2ZnTe2", "space_group": "Ibam", "property": "Bader charges", "method": {"name": "r²SCAN+rVV10, with Bader's analysis of the density", "program": "our DFT code", "known_error": "In our tests on over 100 crystals, our DFT code's and VASP's mean charges of an element differed by 0.01 e in the median, and by about 0.3 e at most, in perchlorates, where our DFT code's match a calculation with all the electrons."}, "notes": ["A Bader charge is not an oxidation state: in a salt it's usually smaller, and in an alloy it also counts how the atoms share the space.", "Our own script averages the atoms' charges, and gives any maximum of the density on a bond between two like atoms of a non-metal or metalloid to those atoms.", "The values leave out spin–orbit coupling.", "The remaining notes are on the crystal's structure and ground state.", "The gap in r²SCAN+rVV10 is typically 20 to 30% too narrow, by our tests.", "With spin–orbit coupling a gap in r²SCAN+rVV10 is usually too narrow, so it needn't be nearer the real one than the gap without."], "values": {"mean_charges_e": {"Rb": 0.78, "Zn": 0.55, "Te": -1.06}, "mean_basin_volumes_Å3": {"Rb": 31.1, "Zn": 16.0, "Te": 55.3}}, "structure": {"cell": {"a": 7.474, "b": 14.497, "c": 7.005}, "sites": [["Rb", "8j", 0.1803, 0.3576, 0], ["Zn", "4a", 0, 0, 0.25], ["Te", "8j", 0.1871, 0.1034, 0]], "relaxed_in": "r²SCAN+rVV10", "starting_structure": "a calculated one, made by putting other elements into a structure from the Materials Project or the Crystallography Open Database and relaxing it with the learned potential PET-OMat"}, "ground_state": {"method": "r²SCAN+rVV10", "program": "our DFT code", "energy_above_hull_meV_per_atom": 0, "magnetic_order": "none"}, "run_times": {"this_property": ["Our DFT code, r²SCAN+rVV10 single point with Bader charges (10 atoms, 120 k-points): 49 s on 4 vCPUs (Intel Xeon)."]}}